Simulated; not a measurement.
{"formula": "LiAlPo2", "space_group": "I-42d", "property": "Bader charges", "method": {"name": "r²SCAN+rVV10, with Bader's analysis of the density", "program": "our DFT code", "known_error": "In our tests on over 100 crystals, our DFT code's and VASP's mean charges of an element differed by 0.01 e in the median, and by about 0.3 e at most, in perchlorates, where our DFT code's match a calculation with all the electrons."}, "notes": ["A Bader charge is not an oxidation state: in a salt it's usually smaller, and in an alloy it also counts how the atoms share the space.", "Our own script averages the atoms' charges, and gives any maximum of the density on a bond between two like atoms of a non-metal or metalloid to those atoms.", "The values leave out spin–orbit coupling.", "The remaining notes are on the crystal's structure and ground state.", "Nearly all the compounds of Po from which the hull is built are copies of like elements' compounds, so a missing competing phase is likelier than usual.", "Without spin–orbit coupling, the gap in r²SCAN+rVV10 of a compound of Pb, Bi or Po can be far wider than the real one, as it is in PbTe and Bi₂Te₃.", "With spin–orbit coupling a gap in r²SCAN+rVV10 is usually too narrow, so it needn't be nearer the real one than the gap without."], "values": {"mean_charges_e": {"Li": 0.87, "Al": 1.81, "Po": -1.34}, "mean_basin_volumes_Å3": {"Li": 4.2, "Al": 10.6, "Po": 57.7}}, "structure": {"cell": {"a": 6.551, "c": 12.133}, "sites": [["Li", "4a", 0, 0, 0], ["Al", "4b", 0, 0, 0.5], ["Po", "8d", 0.2629, 0.25, 0.125]], "relaxed_in": "r²SCAN+rVV10", "starting_structure": "a guess, made by putting other elements into another crystal's structure, with its cell estimated from like compounds, by learned potentials and a fit to DFT's volumes"}, "ground_state": {"method": "r²SCAN+rVV10", "program": "our DFT code", "energy_above_hull_meV_per_atom": 0, "magnetic_order": "none"}, "run_times": {"this_property": ["Our DFT code, r²SCAN+rVV10 single point with Bader charges (8 atoms, 147 k-points): 33 s on 4 vCPUs (Intel Xeon)."]}}